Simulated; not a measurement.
{"formula": "AlTa7N8", "space_group": "Fm-3m", "property": "shifts of the vibrations at Γ with pressure", "method": {"name": "harmonic modes at Γ, from force constants by perturbation theory in r²SCAN, in cells with 2% less and more volume, with the shape and atoms relaxed", "program": "The DFT code, with our own scripts for the modes and their slopes", "known_error": "In our only test on a metal, Sb, the slope was nearly twice the measured one, while in 14 insulators without moments, half of 62 measured slopes, all under 10 cm⁻¹ per GPa, were met within 0.4."}, "notes": ["A Grüneisen parameter is −d ln ν/d ln V, and a slope is that times the frequency over the bulk modulus, both at zero pressure and 0 K.", "A line whose frequency is imaginary or zero is given no shift.", "In our tests, two codes' Grüneisen parameters differed by up to 0.15 for lines above 170 cm⁻¹, and mostly by up to 0.4 for those from 90 to 150, and none under 90 was compared. For a line near 90 cm⁻¹ that pressure softens fast, they were −5.9 and −4.4.", "A negative frequency is an imaginary one.", "The k-points can move a metal's low modes far: in our tests a denser mesh raised one by half in one metal, and made a large imaginary one real in another.", "The values leave out spin–orbit coupling."], "caution": "Some of these results are doubtful; see the notes after them.", "values": {"highest_mode_slope_cm-1_per_GPa": null, "highest_mode_gruneisen_parameter": null, "least_gruneisen_parameter_of_modes_from_50_cm-1": null, "modes": [{"frequency_cm-1": -162, "symmetry": "T1u", "allowed_in": "infrared", "gruneisen_parameter": null, "slope_cm-1_per_GPa": null, "kinetic_energy_and_motion": "Ta 90%"}, {"frequency_cm-1": -83, "symmetry": "T1u", "allowed_in": "infrared", "gruneisen_parameter": null, "slope_cm-1_per_GPa": null, "kinetic_energy_and_motion": "Ta 87%"}, {"frequency_cm-1": -35, "symmetry": "T2u", "allowed_in": "neither Raman nor infrared", "gruneisen_parameter": null, "slope_cm-1_per_GPa": null, "kinetic_energy_and_motion": "Ta 98%"}, {"frequency_cm-1": 88, "symmetry": "Eu", "allowed_in": "neither Raman nor infrared", "gruneisen_parameter": null, "slope_cm-1_per_GPa": null, "kinetic_energy_and_motion": "Ta 100%"}, {"frequency_cm-1": 90, "symmetry": "A2u", "allowed_in": "neither Raman nor infrared", "gruneisen_parameter": null, "slope_cm-1_per_GPa": null, "kinetic_energy_and_motion": "Ta 100%"}, {"frequency_cm-1": 116, "symmetry": "T1u", "allowed_in": "infrared", "gruneisen_parameter": null, "slope_cm-1_per_GPa": null, "kinetic_energy_and_motion": "Ta 98%"}, {"frequency_cm-1": 128, "symmetry": "T2u", "allowed_in": "neither Raman nor infrared", "gruneisen_parameter": null, "slope_cm-1_per_GPa": null, "kinetic_energy_and_motion": "Ta 98%"}, {"frequency_cm-1": 347, "symmetry": "T1u", "allowed_in": "infrared", "gruneisen_parameter": null, "slope_cm-1_per_GPa": null, "kinetic_energy_and_motion": "Al 62%, N 22%, Ta 17%"}, {"frequency_cm-1": 444, "symmetry": "Eg", "allowed_in": "Raman", "gruneisen_parameter": null, "slope_cm-1_per_GPa": null, "kinetic_energy_and_motion": "N 100%; stretches Al–N"}, {"frequency_cm-1": 447, "symmetry": "T1u", "allowed_in": "infrared", "gruneisen_parameter": null, "slope_cm-1_per_GPa": null, "kinetic_energy_and_motion": "N 72%, Al 25%; stretches Al–N"}, {"frequency_cm-1": 479, "symmetry": "T2u", "allowed_in": "neither Raman nor infrared", "gruneisen_parameter": null, "slope_cm-1_per_GPa": null, "kinetic_energy_and_motion": "N 96%"}, {"frequency_cm-1": 480, "symmetry": "T1u", "allowed_in": "infrared", "gruneisen_parameter": null, "slope_cm-1_per_GPa": null, "kinetic_energy_and_motion": "N 89%"}, {"frequency_cm-1": 494, "symmetry": "T1u", "allowed_in": "infrared", "gruneisen_parameter": null, "slope_cm-1_per_GPa": null, "kinetic_energy_and_motion": "N 90%"}, {"frequency_cm-1": 527, "symmetry": "A1g", "allowed_in": "Raman", "gruneisen_parameter": null, "slope_cm-1_per_GPa": null, "kinetic_energy_and_motion": "N 100%; stretches Al–N"}, {"frequency_cm-1": 545, "symmetry": "T2g", "allowed_in": "Raman", "gruneisen_parameter": null, "slope_cm-1_per_GPa": null, "kinetic_energy_and_motion": "N 100%"}, {"frequency_cm-1": 572, "symmetry": "T1g", "allowed_in": "neither Raman nor infrared", "gruneisen_parameter": null, "slope_cm-1_per_GPa": null, "kinetic_energy_and_motion": "N 100%"}, {"frequency_cm-1": 611, "symmetry": "T2g", "allowed_in": "Raman", "gruneisen_parameter": null, "slope_cm-1_per_GPa": null, "kinetic_energy_and_motion": "N 100%"}], "bulk_modulus_GPa": 336}, "structure": {"cell": {"a": 8.722}, "sites": [["Al", "4a", 0, 0, 0], ["Ta", "4b", 0.5, 0.5, 0.5], ["Ta", "24d", 0, 0.25, 0.25], ["N", "8c", 0.25, 0.25, 0.25], ["N", "24e", 0.2285, 0, 0]], "relaxed_in": "r²SCAN", "starting_structure": "an ordered model of a disordered alloy, made by putting other elements into a structure from the Materials Project or the Crystallography Open Database and relaxing it with the learned potential PET-OMat"}, "ground_state": {"method": "r²SCAN", "program": "dft", "energy_above_hull_meV_per_atom": 373, "magnetic_order": "none"}, "notes_on_the_results": {"notes": ["If it's really a metal, free electrons largely hide the infrared lines.", "An imaginary frequency means that in r²SCAN the crystal would distort along that vibration. Moving the atoms along the vibration at 162i cm⁻¹ would lower the space group to I4mm, R3m or Imm2, or further, depending on how its components are combined.", "No shift counts as a value, since the structure is unstable as calculated.", "Its harmonic spectrum, by frozen waves, has a mode of 160i cm⁻¹ at Γ, so the crystal may distort at 0 K, and all of this is for the undistorted structure."]}, "run_times": {"this_property": ["r²SCAN relaxation in a fixed cell, 3 runs (16 atoms, 8×8×8 k-mesh, 3 steps): 8 to 10 s each on 16 vCPUs (AMD EPYC), summing to 27 s.", "r²SCAN DFPT Γ-point phonons with their ground state, 3 runs (16 atoms, 8×8×8 k-mesh): 12 to 20 min each on 16 vCPUs, summing to 45 min.", "Together these used 12 vCPU-hours."]}}